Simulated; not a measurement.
{"formula": "Mg2InSbN4", "space_group": "Pmn2_1", "property": "point defect", "of": {"defect": "Si on Sb's site"}, "method": {"name": "r²SCAN supercell at one k-point, searched from several starting structures in PBEsol, corrected for its size, and set against HSE06's band edges", "program": "VASP 6.6.1, with our DFT code for the band edges and the permittivity, and pydefect 0.10.1 for the correction", "known_error": "Twenty-four acceptors' levels were 0.26 eV from measured ones on average, and mostly too deep, and localised holes were up to 0.8 eV too deep; formation energies were 0.5 eV off for Schottky and Frenkel pairs, nearly all in halides, and a like calculation of neutral oxygen vacancies was 0.8 eV off."}, "notes": ["Charges from +3 to −1 were calculated, in a supercell of 64 atoms whose images lie 10.6 Å apart. There, at one mean-value k-point, away from Γ, VASP relaxed 15 defect structures with PBEsol, and then, with r²SCAN, the best at each charge that the defect held. A relaxation stops, often at its first step in the second functional, once it is predicted to gain under 4 meV more in the first or 8 meV in the second, and that gain is counted. One that runs out of steps may have up to 50 meV left. The size correction (after Kumagai and Oba) uses a static permittivity of 8.4 to 10.4 by axis.", "The remaining notes are on the crystal's structure and ground state.", "The gap in r²SCAN is typically 20 to 30% too narrow, by our tests."], "caution": "Some of these results are doubtful; see the notes after them.", "values": {"host_band_gap_eV": 2.24, "stable_charges": null, "transition_levels": [{"charges": "+2/+1", "above_valence_band_eV": null, "below_conduction_band_eV": null}, {"charges": "+1/0", "above_valence_band_eV": null, "below_conduction_band_eV": null}, {"charges": "0/-1", "above_valence_band_eV": 1.05, "below_conduction_band_eV": 1.19, "kind": "hole localised at the defect"}], "formation_energy_with_fermi_level_at_valence_band_top_eV": {"+3": 1.71, "+2": 1.59, "+1": null, "0": 1.88, "-1": 2.93}, "formation_energy_with_fermi_level_in_mid_gap_eV": 1.81, "growth_for_these_energies": {"chemical_potentials_from_elements_at_0_K_eV": {"Si": -3.94, "Sb": -0.3}, "in_equilibrium_with": ["solid InSb from the Materials Project", "solid Mg₃N₂ from the Materials Project", "solid InN from the Materials Project", "solid MgSiN₂ from the Materials Project"]}, "unpaired_electrons": {"+2": 1, "+1": 0, "0": 1, "-1": 0}, "capture_of_a_carrier": {"charge_before": 0, "captures": "electron", "zero_phonon_line_eV": 1.19, "relaxation_energy_eV": 0.52, "mean_phonon_energy_meV": 67, "huang_rhys_factor": 7.8, "classical_barrier_to_nonradiative_capture_eV": 0.22, "emission_peak_if_radiative_eV": 0.67, "emission_width_at_300_K_eV": 0.47}}, "structure": {"cell": {"a": 6.831, "b": 5.943, "c": 5.486}, "sites": [["Mg", "4b", 0.2492, 0.167, 0], ["In", "2a", 0, 0.3351, 0.4989], ["Sb", "2a", 0, 0.6701, 0.9952], ["N", "2a", 0, 0.349, 0.1022], ["N", "2a", 0, 0.6779, 0.632], ["N", "4b", 0.2355, 0.8337, 0.1177]], "relaxed_in": "r²SCAN", "starting_structure": "a calculated one from the Alexandria database"}, "ground_state": {"method": "r²SCAN", "program": "our DFT code", "energy_above_hull_meV_per_atom": 7, "magnetic_order": "none"}, "notes_on_the_results": {"notes": ["Aligned by the mean electrostatic potential, HSE06's valence-band top lies 0.54 eV below r²SCAN's, and its conduction-band bottom 0.16 eV above r²SCAN's, whose gap is 1.55 eV with the supercell's settings. These values leave out spin–orbit coupling, which hardly changes the ground state's gap. Unless it is said below, a deep level stays put while those edges move, so its depth changes by that edge's shift.", "The charges' crossing (+2/−1) lies 0.45 eV above the valence-band top. At the level (0/−1) the hole is localised on a single N (one with 1 In, 2 Mg and 1 Si neighbours). Its energy is taken from the orbital that it empties, in the distorted cell with that orbital filled, since r²SCAN would spread it out, and moves with the valence-band top from r²SCAN to HSE06.", "At a charge of −1, it has 4 N at 1.79 Å, where Sb had 4 N at 2.00 Å. At a charge of +2, with one unpaired electron and 82% of the atoms' spin on two N, it has 4 N at 1.69 to 1.80 Å, where Sb had 4 N at 2.00 Å, and lies 0.4 Å off the site, and 2 N atoms have moved 0.8 to 1.0 Å off their sites, and two N have formed a bond of 1.48 Å. At a charge of 0 the defect has the localised hole. 48% of its orbital is on one N, with 26% in all on two more N nearby. The first N's bond to Si, of 1.78 Å, lengthens by 0.01 Å, its 2 bonds to Mg, of 2.07 Å, lengthen by 0.09 Å, and its bond to In, of 2.14 Å, lengthens by 0.07 Å.", "By these energies the crystal can't form from N₂ at 1000 K and 1 bar (−1.03 eV for N), so, of the growths that its competing phases allow, the one that needs the least of that gas is taken, whether or not it is the best. These energies put the crystal 1 meV per atom above its competing phases of other formulas, which is within the functional's error, so it is taken as level with them, which narrows the chemical potentials' range or fixes them.", "At a charge of 0 the defect can capture an electron from the conduction-band bottom, which frees 1.19 eV. The atoms then move, by 1.4 amu^½ Å in mass-weighted distance, and give 0.52 eV to phonons, so the emission peaks at 0.67 eV. Of that relaxation, 0.18 eV is the correction for the cell's size, mostly for the ions' polarisation beyond it. The motion and its forces are only those within the cell. By the forces that set off that motion, the phonons' mean energy is 67 meV, and so the Huang–Rhys factor is 7.8. That makes the band 0.44 eV wide at half its height in the cold, and 0.47 eV at 300 K. The two states' parabolas cross 0.22 eV up, which is the classical barrier to capture without light. Any error in HSE06's gap passes into these energies. Stiff modes rule the phonons' mean energy, so the Huang–Rhys factor is a lower bound. In our tests in GaN, this method's emission peaks were 0.15 to 0.9 eV too low.", "The closed shell at a charge of +1 came out unstable beside a stable open one, from whose structure it wasn't started. So a lower form or spin of it may have been missed, and its energy and levels aren't settled.", "These numbers aren't settled, and are only for information. The charges that came out stable are +2, 0 and −1. With the Fermi level at the valence-band top, the formation energy came out at 2.05 eV at a charge of +1. Counted from the valence-band top, the runs put the level (+2/0) at 0.14 eV.", "At a charge of +3, where it isn't stable, the last carriers may be the band's own, which only so small a cell holds near the defect. Its structure at a charge of +1 isn't described here, and may differ by bonds that are broken or made. Only the nearest neighbours are listed, so longer bonds may be left out."]}, "run_times": {"this_property": ["Our DFT code, r²SCAN single point (16 atoms, 48 k-points): 11 s on 4 vCPUs (AMD EPYC).", "Our DFT code, HSE06 single point (16 atoms, 54 k-points): 61 s on 16 vCPUs (AMD EPYC).", "Our DFT code, r²SCAN single point with band energies (16 atoms, 108 k-points, bands at 4 k-points): 18 s on 4 vCPUs (AMD EPYC).", "Our DFT code, r²SCAN DFPT Γ-point phonons, permittivity and Born charges with their ground state (16 atoms, 72 k-points, 336-point k-mesh for the density and further k-points of its own for the field's response): 2.9 min on 16 vCPUs (AMD EPYC).", "pydefect, finite-size charge corrections, 20 runs: 2 to 3 s each on 4 vCPUs (AMD EPYC), summing to 49 s.", "Its runs, timed or not, include those on the perfect crystal, and any on an element, but not those behind its hull of competing phases."]}}